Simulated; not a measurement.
{"formula": "Ru2GaAl", "space_group": "Fm-3m", "property": "relaxed structure and formation energy", "method": {"name": "r²SCAN", "program": "dft", "known_error": "On alloys and other crystals with few anions or none in our tests, it missed measured formation enthalpies by 0.05 eV per atom and volumes by 1.5% on average. Its competing phases and elements may have used any of our builds. Put on one zero, their energies agreed within 0.13 meV per atom in nine of ten, but about one magnetic run in fifty ended in another state."}, "notes": ["A learned potential took the relaxation's first steps, and DFT finished it. No distortion of lower symmetry was looked for, except any that an order of spins or orbitals brings, so the crystal may be unstable against one.", "The hull is built from a list of measured and predicted phases of these elements, in the same method. Most of those were relaxed by a learned potential and then loosely by DFT, which in a few left the potential's cell as it was.", "In our tests the cohesive energies of 22 transition metals missed by 0.4 eV per atom on average, and a compound carries its elements' errors in proportion.", "The states at the Fermi level are averaged over about 0.1 eV.", "The formation energy is relative to hcp Ru, α-Ga and fcc Al.", "The relaxed crystal is itself among the listed phases, one from the Materials Project."], "values": {"formation_energy_eV_per_atom": -0.518, "energy_above_hull_meV_per_atom": 7, "cohesive_energy_eV_per_atom": 5.27, "band_gap_eV": 0.0, "states_at_fermi_level_per_eV_per_atom": 0.82, "unenhanced_sommerfeld_coefficient_mJ_per_K2_per_mol_of_atoms": 1.92, "density_g_per_cm3": 9.28, "volume_Å3_per_atom": 13.36, "magnetic_order": "none", "dimensions_of_bonding": 3, "is_polar": false, "nearest_neighbours_Å": {"Ru–Al": 2.59, "Ru–Ga": 2.59}, "neighbours": {"Ru": "4 Ga at 2.59 Å, 4 Al at 2.59 Å and 6 Ru at 2.99 Å", "Ga": "8 Ru at 2.59 Å and 6 Al at 2.99 Å", "Al": "8 Ru at 2.59 Å and 6 Ga at 2.99 Å"}, "lowest_mixture_of_other_formulas": [{"formula": "Ru3GaAl2", "space_group": "Cmmm", "share_of_atoms": 0.5, "formation_energy_eV_per_atom": -0.59, "structure_is_from": "Alexandria"}, {"formula": "Ru3Ga2Al", "space_group": "Cmmm", "share_of_atoms": 0.5, "formation_energy_eV_per_atom": -0.46, "structure_is_from": "Alexandria"}], "energy_above_that_mixture_meV_per_atom": 7}, "structure": {"cell": {"a": 5.98}, "sites": [["Ru", "8c", 0.25, 0.25, 0.25], ["Ga", "4a", 0, 0, 0], ["Al", "4b", 0.5, 0.5, 0.5]], "relaxed_in": "r²SCAN", "before_relaxation": {"source": "a calculated one from the Alexandria database", "space_group": "Fm-3m", "cell": {"a": 6.045}, "sites": [["Ru", "8c", 0.25, 0.25, 0.25], ["Ga", "4a", 0, 0, 0], ["Al", "4b", 0.5, 0.5, 0.5]]}}, "notes_on_the_results": {"notes": ["Another structure of this formula, one from Alexandria in space group P4/mmm, lies 5 meV per atom below the crystal. That structure has a formation energy of −0.523 eV per atom and 13.4 Å³ per atom, and is listed with 4 atoms in its primitive cell. On its own mesh of k-points, that structure's gap is zero in r²SCAN.", "No lower state came from starting with parallel or opposed spins. The first, coarse run had moments, which died in the relaxation."]}, "run_times": {"relaxation_and_ground_state": ["The learned potential PET-MAD, first guess at the structure, which DFT may not use (4 atoms): 14 s on 4 vCPUs (AMD EPYC).", "r²SCAN single point, 11 runs: from 4 s (4 atoms, 9×9×9 k-mesh, light settings) to 11 s (8 atoms, 432 k-points, spin-polarised, light settings) on 4 vCPUs (AMD EPYC), summing to 76 s.", "r²SCAN relaxation, 3 runs (4 atoms, 4 steps): from 8 s (9×9×9 k-mesh, spin-polarised) to 12 s (16×16×16 k-mesh) on 4 vCPUs (AMD EPYC), summing to 30 s.", "r²SCAN single point with band energies (4 atoms, 9×9×9 k-mesh, bands at 145 k-points): 7 s on 4 vCPUs (AMD EPYC).", "Together these used 8.5 vCPU-minutes."]}}